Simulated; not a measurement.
{"formula": "NaCrP2Se6", "space_group": "C2", "property": "effective masses", "method": {"name": "r²SCAN+rVV10 without spin–orbit coupling or phonons, as the bare bands' conductivity masses, averaged over each edge's carriers at 300 K", "program": "The DFT code and BoltzTraP2 26.3.1", "known_error": "We have no test on magnets, whose masses depend strongly on the functional."}, "notes": ["The layers lie in the ab plane.", "A carrier's mass is the harmonic mean over directions.", "The distance to the next band is the least at one k-point, among the states within 0.1 eV of the edge.", "A density-of-states mass is that of one band with both spins which would hold as many carriers.", "The moments are held in their order, which a real crystal may have lost at 300 K. Another order, even of nearly the same energy, can halve or double a heavy mass.", "Coordinates of k are in the reciprocal axes of the conventional cell.", "The remaining notes are on the crystal's structure and ground state.", "Without a U, the gap in r²SCAN+rVV10 of a compound with moments on an open d shell can be several times too narrow.", "r²SCAN+rVV10 can choose the wrong magnetic order, or give one to a crystal that really has none."], "caution": "The crystal's structure or ground state is in some doubt; see the notes after the results.", "structure": {"cell": {"a": 6.388, "b": 11.076, "c": 7.057, "beta": 106.45}, "sites": [["Na", "2a", 0, 0, 0], ["Cr", "2a", 0, 0.6663, 0], ["P", "4c", 0.0509, 0.3336, 0.1622], ["Se", "4c", 0.2085, 0.51, 0.2537], ["Se", "4c", 0.222, 0.6798, 0.7498], ["Se", "4c", 0.248, 0.8099, 0.251]], "relaxed_in": "r²SCAN+rVV10", "starting_structure": "a calculated one, made by putting other elements into a structure from the Materials Project or the Crystallography Open Database and relaxing it with the learned potential PET-OMat"}, "values": {"electron_mass_mₑ": 1.8, "electron_masses_by_direction_mₑ": {"along b": 1.2, "at 5° from the normal to the ab plane": 1.9, "at 5° from a": 3.7}, "electron_mass_within_layers_mₑ": 1.8, "electron_density_of_states_mass_mₑ": 1.9, "effective_density_of_conduction_states_at_300_K_per_cm3": 6.4e+19, "conduction_bottom_at": "near k = (0.69, 0, −0.41)", "distance_to_the_next_conduction_band_of_its_spin_eV": 0.44, "distance_to_the_conduction_bottom_of_the_other_spin_eV": 0.8, "hole_mass_mₑ": 1.9, "hole_masses_by_direction_mₑ": {"along b": 1.5, "at 5° from the normal to the bc plane": 1.6, "at 5° from c": 3.2}, "hole_mass_within_layers_mₑ": 1.6, "hole_density_of_states_mass_mₑ": 1.9, "effective_density_of_valence_states_at_300_K_per_cm3": 6.3e+19, "valence_top_at": "near k = (0.3, 0.99, −0.12)", "distance_to_the_next_valence_band_of_its_spin_eV": 0.25, "distance_to_the_valence_top_of_the_other_spin_eV": 0.41}, "ground_state": {"method": "r²SCAN+rVV10", "program": "dft", "energy_above_hull_meV_per_atom": 0, "magnetic_order": "ferromagnetic", "kind_of_order_is_decided_in_this_method": false}, "notes_on_the_results": {"notes": ["The remaining notes are on the crystal's structure and ground state.", "The magnetic order is undecided, since the lowest states are too close to rank with confidence.", "The gap depends on the order: in r²SCAN+rVV10 and on the same k-points, another state, with opposed spins and no net moment, has a gap that is 0.12 eV wider."]}, "run_times": {"this_property": ["r²SCAN+rVV10 single point with band energies, 6 runs (10 atoms, 192 k-points, spin-polarised): from 25 s (bands at 2 k-points) to 78 s (bands at 256 k-points) on 16 vCPUs, summing to 5.5 min.", "BoltzTraP2, band interpolation and Boltzmann transport (10 atoms, 5 bands, 570 irreducible k-points): 8 s on 4 vCPUs (AMD EPYC).", "Together these used 89 vCPU-minutes."]}}